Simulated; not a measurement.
{"formula": "Ba3Ag2Ge2", "space_group": "C2/m", "property": "relaxed structure and formation energy", "method": {"name": "r²SCAN", "program": "dft", "known_error": "On alloys and other crystals with few anions or none in our tests, it missed measured formation enthalpies by 0.05 eV per atom and volumes by 1.5% on average. Its competing phases and elements may have used any of our builds. Put on one zero, their energies agreed within 0.13 meV per atom in nine of ten, but about one magnetic run in fifty ended in another state."}, "notes": ["A learned potential took the relaxation's first steps, and DFT finished it. No distortion of lower symmetry was looked for, except any that an order of spins or orbitals brings, so the crystal may be unstable against one.", "The hull is built from a list of measured and predicted phases of these elements, in the same method. Most of those were relaxed by a learned potential and then loosely by DFT, which in a few left the potential's cell as it was.", "In our tests the cohesive energies of 22 transition metals missed by 0.4 eV per atom on average, and a compound carries its elements' errors in proportion.", "The states at the Fermi level are averaged over about 0.1 eV.", "A label such as Ba1 counts that element's sites, in the structure's order.", "The formation energy is relative to bcc Ba, fcc Ag and diamond Ge.", "Our list of phases has no other structure of this formula, so none was compared."], "values": {"formation_energy_eV_per_atom": -0.48, "energy_above_hull_meV_per_atom": 56, "cohesive_energy_eV_per_atom": 3.28, "band_gap_eV": 0.0, "states_at_fermi_level_per_eV_per_atom": 0.66, "unenhanced_sommerfeld_coefficient_mJ_per_K2_per_mol_of_atoms": 1.54, "density_g_per_cm3": 5.72, "volume_Å3_per_atom": 32.07, "magnetic_order": "none", "dimensions_of_bonding": 3, "is_polar": false, "nearest_neighbours_Å": {"Ge–Ge": 2.57, "Ag–Ge": 2.74, "Ba–Ag": 3.37}, "neighbours": {"Ba1": "6 Ag (4 at 3.54 and 2 at 3.59 Å), 4 Ge at 3.71 Å and 2 Ba at 4.18 Å", "Ba2": "3 Ag (2 at 3.37 and 1 at 3.40 Å), 5 Ge (2 at 3.43, 2 at 3.47 and 1 at 3.58 Å) and 4 Ba (2 at 4.02, 1 at 4.05 and 1 at 4.18 Å)", "Ag": "1 Ge at 2.74 Å, 2 Ag at 2.95 Å and 6 Ba at 3.37 to 3.59 Å", "Ge": "1 Ge at 2.57 Å, 1 Ag at 2.74 Å (Ge–Ge–Ag 109°) and 7 Ba at 3.43 to 3.71 Å"}, "lowest_mixture_of_other_formulas": [{"formula": "BaGe", "space_group": "Cmcm", "share_of_atoms": 0.571, "formation_energy_eV_per_atom": -0.719, "structure_is_from": "the Materials Project"}, {"formula": "BaAg2", "space_group": "P6/mmm", "share_of_atoms": 0.429, "formation_energy_eV_per_atom": -0.291, "structure_is_from": "the Materials Project"}], "energy_above_that_mixture_meV_per_atom": 56}, "structure": {"cell": {"a": 12.004, "b": 4.949, "c": 8.024, "beta": 109.62}, "sites": [["Ba", "2a", 0, 0, 0], ["Ba", "4i", 0.1766, 0, 0.6312], ["Ag", "4i", 0.3124, 0, 0.0781], ["Ge", "4i", 0.4778, 0, 0.6462]], "relaxed_in": "r²SCAN", "before_relaxation": {"source": "a calculated one from the Alexandria database", "space_group": "C2/m", "cell": {"a": 12.08, "b": 5.003, "c": 8.103, "beta": 109.89}, "sites": [["Ba", "2a", 0, 0, 0], ["Ba", "4i", 0.1768, 0, 0.6319], ["Ag", "4i", 0.3131, 0, 0.0782], ["Ge", "4i", 0.4765, 0, 0.6455]]}}, "notes_on_the_results": {"notes": ["The BaAg₂ in the mixture lies 7 meV per atom below a measured form, which is in space group Imma (COD 2009180).", "No lower state came from starting with parallel or opposed spins."]}, "run_times": {"relaxation_and_ground_state": ["The learned potential PET-MAD, first guess at the structure, which DFT may not use (7 atoms): 15 s on 4 vCPUs (AMD EPYC).", "r²SCAN single point, 6 runs (7 atoms): from 12 s (36 k-points, spin-polarised) to 31 s (180 k-points, spin-polarised, light settings) on 4 vCPUs (AMD EPYC), summing to 2.0 min.", "r²SCAN single point, 5 runs: from 10 s (7 atoms, 450 k-points) to 23 s (14 atoms, 90 k-points, spin-polarised, light settings) on 16 vCPUs (AMD EPYC), summing to 85 s.", "r²SCAN relaxation (7 atoms, 200 k-points, 5 steps): 11 s on 16 vCPUs (AMD EPYC).", "r²SCAN single point with band energies (7 atoms, 240 k-points, bands at 282 k-points): 14 s on 16 vCPUs (AMD EPYC).", "Together these used 38 vCPU-minutes."]}}